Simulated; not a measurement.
{"formula": "Li2CdSnS4", "space_group": "Pmn2_1", "property": "point defect", "of": {"defect": "Al on Sn's site"}, "method": {"name": "r²SCAN supercell at one k-point, searched from several starting structures in PBEsol, corrected for its size, and set against HSE06's band edges", "program": "VASP 6.6.1, with our DFT code for the band edges and the permittivity, and pydefect 0.10.1 for the correction", "known_error": "Twenty-four acceptors' levels were 0.26 eV from measured ones on average, and mostly too deep, and localised holes were up to 0.8 eV too deep; formation energies were 0.5 eV off for Schottky and Frenkel pairs, nearly all in halides, and a like calculation of neutral oxygen vacancies was 0.8 eV off."}, "notes": ["Charges from +1 to −1 were calculated, in a supercell of 48 atoms whose images lie 9.6 Å apart. There, at one mean-value k-point, away from Γ, VASP relaxed nine defect structures with PBEsol, and then, with r²SCAN, the best at each charge that the defect held. A relaxation stops, often at its first step in the second functional, once it is predicted to gain under 4 meV more in the first or 8 meV in the second, and that gain is counted. One that runs out of steps may have up to 50 meV left. The size correction (after Kumagai and Oba) uses a static permittivity of 6.5 to 8.2 by axis.", "The remaining notes are on the crystal's structure and ground state.", "The gap in r²SCAN is typically 20 to 30% too narrow, by our tests."], "caution": "Some of these results are doubtful; see the notes after them.", "structure": {"cell": {"a": 8, "b": 6.988, "c": 6.536}, "sites": [["Li", "4b", 0.2482, 0.1684, 0], ["Cd", "2a", 0, 0.3419, 0.5], ["Sn", "2a", 0, 0.6698, 0.9977], ["S", "2a", 0, 0.3424, 0.1089], ["S", "2a", 0, 0.6847, 0.63], ["S", "4b", 0.2408, 0.8375, 0.1257]], "relaxed_in": "r²SCAN", "starting_structure": "a measured one from the Crystallography Open Database"}, "values": {"host_band_gap_eV": 3.07, "stable_charges": [1, 0, -1], "transition_levels": [{"charges": "+1/0", "above_valence_band_eV": 0.8, "below_conduction_band_eV": 2.26}, {"charges": "0/-1", "above_valence_band_eV": 0.99, "below_conduction_band_eV": 2.07, "kind": "hole localised at the defect"}], "formation_energy_with_fermi_level_at_valence_band_top_eV": {"+1": 0.26, "0": 1.06, "-1": 2.05}, "formation_energy_with_fermi_level_in_mid_gap_eV": 0.52, "growth_for_these_energies": {"favours_the_defect": "most", "chemical_potentials_from_elements_at_0_K_eV": {"Al": -3.62, "Sn": -1.95}, "in_equilibrium_with": ["elemental S", "solid CdS from the Materials Project", "solid Li₅AlS₄ (structure by analogy)", "solid LiAlS₂ from the Materials Project"]}, "unpaired_electrons": {"+1": 0, "0": 1, "-1": 0}, "capture_of_a_carrier": {"charge_before": 0, "captures": "electron", "zero_phonon_line_eV": 2.08, "relaxation_energy_eV": 1.0, "mean_phonon_energy_meV": 31, "huang_rhys_factor": 31.6, "classical_barrier_to_nonradiative_capture_eV": 0.29, "emission_peak_if_radiative_eV": 1.08, "emission_width_at_300_K_eV": 0.57}}, "ground_state": {"method": "r²SCAN", "program": "our DFT code", "energy_above_hull_meV_per_atom": 0, "magnetic_order": "none"}, "notes_on_the_results": {"notes": ["Aligned by the mean electrostatic potential, HSE06's valence-band top lies 0.41 eV below r²SCAN's, and its conduction-band bottom 0.18 eV above r²SCAN's, whose gap is 2.48 eV with the supercell's settings. These values leave out spin–orbit coupling, which narrows the ground state's gap by 0.02 eV. Unless it is said below, a deep level stays put while those edges move, so its depth changes by that edge's shift.", "At the level (0/−1) the hole is localised on a pair of S that were 3.72 Å apart. Its energy is taken from the orbital that it empties, in the distorted cell with that orbital filled, since r²SCAN would spread it out, and moves with the valence-band top from r²SCAN to HSE06.", "At a charge of −1, it has 4 S at 2.26 Å, where Sn had 4 S at 2.40 Å. At a charge of +1, it has 4 S at 2.17 to 2.33 Å, where Sn had 4 S at 2.40 Å, and lies 0.4 Å off the site, and 2 S atoms have moved 1.0 Å off their sites, and two S have formed a bond of 2.11 Å. At a charge of 0 the defect has the localised hole. It is shared by two S, which close from 3.72 to 3.23 Å and hold 54% and 34% of its orbital.", "At a charge of 0 the defect can capture an electron from the conduction-band bottom, which frees 2.08 eV. The atoms then move, by 4.0 amu^½ Å in mass-weighted distance, and give 1.00 eV to phonons, so the emission peaks at 1.08 eV. Of that relaxation, 0.17 eV is the correction for the cell's size, mostly for the ions' polarisation beyond it. The motion and its forces are only those within the cell. By the forces that set off that motion, the phonons' mean energy is 31 meV, and so the Huang–Rhys factor is 32. That makes the band 0.42 eV wide at half its height in the cold, and 0.57 eV at 300 K. The two states' parabolas cross 0.29 eV up, which is the classical barrier to capture without light. Any error in HSE06's gap passes into these energies. Stiff modes rule the phonons' mean energy, so the Huang–Rhys factor is a lower bound. In our tests in GaN, this method's emission peaks were 0.15 to 0.9 eV too low.", "With the Fermi level less than 1.01 eV below the conduction-band bottom its energy is below zero, so it would form until it had pushed the Fermi level back.", "The charge 0 is stable by only 0.09 eV, which is within this method's error, so it may not be stable at all. This Al has no valence electron left to give once the defect's charge is −1, so at +1 the further holes are on the host's atoms. Only the nearest neighbours are listed, so longer bonds may be left out. HSE06 often makes so wide a gap too narrow, by a few tenths of an eV or, in the widest, by over 2 eV, so levels may lie further from one edge or both than is given, and one just inside the true gap may be missed. The edges' error also passes into the formation energies of charged states, and of those with a shallow or localised carrier."]}, "run_times": {"this_property": ["Our DFT code, r²SCAN single point (16 atoms, 36 k-points): 12 s on 4 vCPUs (Intel Xeon 6975P-C).", "Our DFT code, HSE06 single point (16 atoms, 36 k-points): 82 s on 16 vCPUs (AMD EPYC).", "Our DFT code, r²SCAN single point with band energies (16 atoms, 54 k-points, bands at 4 k-points): 20 s on 4 vCPUs (AMD EPYC).", "Our DFT code, r²SCAN DFPT Γ-point phonons, permittivity and Born charges with their ground state (16 atoms, 48 k-points, further k-points of its own for the field's response): 93 s on 16 vCPUs (Intel Xeon).", "pydefect, finite-size charge corrections, 14 runs: 2 to 4 s each on 4 vCPUs (Intel Xeon), summing to 34 s.", "Its runs, timed or not, include those on the perfect crystal, and any on an element, but not those behind its hull of competing phases."]}}